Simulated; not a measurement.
{"formula": "MgCdTe2", "space_group": "Pm", "property": "piezoelectric response", "method": {"name": "r²SCAN+rVV10, from the Berry phases and stresses of strained cells, the Born charges and the vibrations at Γ, at 0 K, with the response to a field in r²SCAN", "program": "dft", "known_error": "In our tests of r²SCAN on three crystals like wurtzite, d₃₃ was 2 to 20% from the measured one, and a soft crystal's coefficients, or those whose electrons' and atoms' parts largely cancel, can be much further off."}, "notes": ["The coefficients are the independent ones of one domain, in Voigt's notation, with x along a and y in the plane of a and b. e is for a held strain, and d for a free crystal. Both change sign in the inverted crystal.", "The values leave out spin–orbit coupling.", "The remaining notes are on the crystal's structure and ground state.", "The gap in r²SCAN+rVV10 is typically 20 to 30% too narrow, by our tests.", "With spin–orbit coupling a gap in r²SCAN+rVV10 is usually too narrow, so it needn't be nearer the real one than the gap without."], "caution": "Some of these results are doubtful; see the notes after them.", "structure": {"cell": {"a": 7.862, "b": 4.66, "c": 7.87, "beta": 108.48}, "sites": [["Mg", "1a", 0, 0, 0], ["Mg", "1b", 0.2502, 0.5, 0.2663], ["Cd", "1a", 0.5095, 0, 0.5082], ["Cd", "1b", 0.5025, 0.5, 0.003], ["Te", "1a", 0.1188, 0, 0.3823], ["Te", "1a", 0.6288, 0, 0.8831], ["Te", "1b", 0.1217, 0.5, 0.8805], ["Te", "1b", 0.6395, 0.5, 0.3842]], "relaxed_in": "r²SCAN+rVV10", "starting_structure": "a calculated one from the Alexandria database"}, "values": {"largest_longitudinal_e_C_per_m2": 0.05, "largest_longitudinal_d_pC_per_N": 2.0, "largest_shear_d_pC_per_N": 4.5, "size_of_hydrostatic_d_pC_per_N": 0.9, "largest_longitudinal_g_mV_m_per_N": 30.0, "largest_thickness_coupling_k2_percent": 0.1, "largest_shear_thickness_coupling_k2_percent": 0.3, "largest_clamped_film_e31f_C_per_m2": 0.07, "largest_harvesting_figure_GPa": 0.08, "e_C_per_m2": {"e11": -0.02, "e12": 0.05, "e13": 0.05, "e15": -0.02, "e24": -0.04, "e26": 0.02, "e31": -0.03, "e32": -0.02, "e33": 0.04, "e35": -0.02}, "d_pC_per_N": {"d11": -1.8, "d12": 1.1, "d13": 1.6, "d15": -0.8, "d24": -4.1, "d26": 0.7, "d31": -0.9, "d32": -0.6, "d33": 1.6, "d35": -1.9}, "elastic_constants_GPa": {"C11": 34.0, "C12": 19.5, "C13": 12.1, "C22": 53.7, "C23": 16.4, "C33": 36.1, "C44": 9.0, "C55": 7.4, "C66": 10.5, "C15": 3.2, "C25": -3.6, "C35": -0.2, "C46": -2.3}}, "ground_state": {"method": "r²SCAN+rVV10", "program": "dft", "energy_above_hull_meV_per_atom": 71, "magnetic_order": "none"}, "notes_on_the_results": {"notes": ["The longitudinal e is largest in size along (x, y, z) = (−0.44, 0.80, 0.41), at −0.05 C/m². Of that, +0.34 comes from the electrons with the atoms held, and −0.39 from the atoms' shifts, to which the vibration at 140 cm⁻¹ (50% Cd and 50% Te, by kinetic energy) gives −0.21.", "A plate's most nearly longitudinal thickness vibration has a coupling k² of up to 0.1%, with the plate's normal along (x, y, z) = (−0.54, 0.71, 0.46). Along it, the static permittivity with the cell held is 8.4, and the stiffness against stretching is 43 GPa. A shear thickness vibration's k² is up to 0.3%, with the normal along (x, y, z) = (0.61, 0.00, 0.79). Its motion is along (x, y, z) = (0.78, 0.00, −0.63), with an e of 0.05 C/m² in size and a stiffness at zero field of 12.0 GPa. The static permittivity along that normal is 8.1.", "In a film that its substrate holds in the plane, the transverse coefficient e₃₁,f, which is the charge on its faces for a stretch in the plane, is up to 0.07 C/m² in size, with the film's normal along (x, y, z) = (0.97, 0.00, 0.22). With that normal, e₃₁,f is +0.07 C/m² for any stretch in the plane. Of the +0.07, −0.23 comes from the electrons with the atoms held, and +0.30 from the atoms' shifts, to which the vibration at 138 cm⁻¹ (51% Te and 48% Cd, by kinetic energy) gives +0.16. The harvesting figure e₃₁,f²/ε is up to 0.08 GPa, with the normal along (x, y, z) = (0.98, 0.00, 0.22), where the film's relative permittivity is 7.5.", "In size, the largest longitudinal d is 2.0 pC/N, along (x, y, z) = (0.97, 0.00, 0.25). The largest voltage coefficient g of a plate with electrodes on its faces, which is d over the free crystal's permittivity, both along its normal, is 30.0 mV m/N, along (x, y, z) = (0.97, 0.00, 0.23). The largest shear coefficient of any cut is 4.5 pC/N in size, with the field along (x, y, z) = (0.57, 0.00, 0.82), and the shear in a plane that contains the field. The hydrostatic coefficient, which is the polarisation that an equal pressure on all sides gives, is 0.9 pC/N in size.", "No total e here reaches 0.1 C/m², and two programs' values can differ by 0.02 C/m², so e and the figures that follow from it are rough.", "The remaining notes are on the crystal's structure and ground state.", "Another structure of this formula, one from the Materials Project in space group R3m, lies 68 meV per atom below the crystal."]}, "run_times": {"this_property": ["r²SCAN+rVV10 finite-difference Γ-point phonons with their ground state (8 atoms, 54 k-points): 83 s on 16 vCPUs (AMD EPYC).", "r²SCAN DFPT permittivity and Born charges with their ground state (8 atoms, 54 k-points, 128-point k-mesh for the density and further k-points of its own for the field's response): 2.1 min on 16 vCPUs (AMD EPYC).", "r²SCAN+rVV10 single point with Berry-phase polarisation, 3 runs (8 atoms, 175 k-points): 30 to 32 s each on 4 vCPUs (AMD EPYC), summing to 93 s.", "r²SCAN+rVV10 single point with Berry-phase polarisation, 6 runs (8 atoms, 175 k-points): 11 to 21 s each on 16 vCPUs (AMD EPYC), summing to 98 s.", "Together these used 89 vCPU-minutes."]}}